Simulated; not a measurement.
{"formula": "CrCo3P4", "space_group": "Pm", "property": "magnetic moments under pressure", "method": {"name": "r²SCAN, from cells of slightly less and more volume with the shape and atoms relaxed, at 0 K", "program": "dft", "known_error": "In our tests of r²SCAN on three strongly magnetic metals, the net moment's fall with pressure was within 12% of the measured one in two of them, but three times too small in YFe₂, and in 29 crystals whose d ln m/d ln V was 1 or more, another meta-GGA found no magnetic order in half, and typically differed by a factor of two in the rest."}, "notes": ["The remaining notes are on the crystal's structure and ground state.", "r²SCAN puts the magnetic metals Cr, Fe and Co too low in energy beside many of their compounds, so one that has been made can seem unstable, most of all where that element is among its competing phases."], "caution": "The crystal's structure or ground state is in some doubt; see the notes after the results.", "structure": {"cell": {"a": 5.082, "b": 3.19, "c": 5.669, "beta": 90.32}, "sites": [["Cr", "1a", 0, 0, 0], ["Co", "1a", 0.4966, 0, 0.1077], ["Co", "1b", 0.4976, 0.5, 0.5134], ["Co", "1b", 0.9989, 0.5, 0.6007], ["P", "1a", 0.182, 0, 0.3796], ["P", "1a", 0.6908, 0, 0.7262], ["P", "1b", 0.3072, 0.5, 0.8812], ["P", "1b", 0.7997, 0.5, 0.2341]], "relaxed_in": "r²SCAN", "starting_structure": "a calculated one, made by putting other elements into a structure from the Materials Project or the Crystallography Open Database and relaxing it with the learned potential PET-OMat"}, "values": {"log_moment_slope_with_log_volume": 18.6, "hydrostatic_bulk_modulus_GPa": 165}, "ground_state": {"method": "r²SCAN", "program": "dft", "energy_above_hull_meV_per_atom": 21, "magnetic_order": "antiferromagnetic"}, "notes_on_the_results": {"notes": ["With 2% less and more volume (steps of 0.02 in ln V), and the shape and atoms relaxed, in the same magnetic order, the pressure changes by +3.68 and −2.91 GPa, which is a bulk modulus of 165 GPa. Each 1% of volume changes a by 0.19%, b by 0.56% and c by 0.25%, and the angles too.", "The integral of the spin density's size, which is 0.15 μB per atom, changes by −30.69% when squeezed and by +43.86% when stretched, so d ln m/d ln V is 18.64.", "The remaining notes are on the crystal's structure and ground state.", "Only some starts reach its moments, and DFT often gives such a metal moments that the real one lacks, so this one's may not be real."]}, "run_times": {"this_property": ["r²SCAN relaxation in a fixed cell, 11 runs (16 atoms, 500 k-points, spin-polarised): from 1.8 min (2 steps) to 4.0 min (5 steps) on 16 vCPUs (AMD EPYC), summing to 35 min."]}}